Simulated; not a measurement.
{"formula": "Ba4ZnGa3", "space_group": "Pmm2", "property": "magnetic ground state among collinear orders", "method": {"name": "r²SCAN", "program": "dft", "known_error": "On metals with no moment on V to Ni or in an f shell in our tests, it told rightly whether a magnet has a net moment or is an antiferromagnet in 4 of 7, gave moments to 7 of 18 that have no magnetic order, and made weak magnets' moments several times too large. Its competing phases and elements may have used any of our builds. Put on one zero, their energies agreed within 0.13 meV per atom in nine of ten, but about one magnetic run in fifty ended in another state."}, "notes": ["The moments are spins alone, and a site's is that within a sphere whose radius is about 0.4 of its atom's shortest bond.", "A label such as Ba1 counts that element's sites, in the structure's order."], "caution": "Some of these results are doubtful; see the notes after them.", "structure": {"cell": {"a": 4.606, "b": 5.376, "c": 11.168}, "sites": [["Ba", "1a", 0, 0, 0], ["Ba", "1b", 0, 0.5, 0.4975], ["Ba", "1c", 0.5, 0, 0.7029], ["Ba", "1d", 0.5, 0.5, 0.2025], ["Zn", "1a", 0, 0, 0.3116], ["Ga", "1b", 0, 0.5, 0.8007], ["Ga", "1c", 0.5, 0, 0.3927], ["Ga", "1d", 0.5, 0.5, 0.9002]], "relaxed_in": "r²SCAN", "starting_structure": "a calculated one from the Alexandria database"}, "values": {"magnetic_order": "ferromagnetic", "kind_of_order_is_decided_in_this_method": false, "net_moment_μB_per_formula_unit": 0.86, "magnetisation_T": 0.036, "site_moments_μB": {"Ba1": 0.06, "Ba2": 0.03, "Ba3": 0.05, "Ba4": 0.05}, "spin_polarisation_at_fermi_level_percent": -7, "list_of_orders": [{"order": "parallel spins", "energy_meV_per_magnetic_atom": 0}, {"order": "no moments", "energy_meV_per_magnetic_atom": 2.6}]}, "ground_state": {"method": "r²SCAN", "program": "dft", "energy_above_hull_meV_per_atom": 31}, "notes_on_the_results": {"notes": ["By their coarse meshes of k-points, the list's energies can be several meV off.", "The polarisation is averaged over about 0.1 eV, and is negative since it favours the minority spin.", "The magnetic order is undecided, since the lowest states are too close to rank with confidence. One of them has no moments, and the values are for another. DFT often gives a metal weak moments that the real one lacks, so this one's may not be real.", "This is the lowest state found from seven collinear starts. The list's distances and energies, per Ba, are from rougher runs with fewer k-points, on the structure relaxed from parallel spins. With the full k-points, and relaxed only where that promised a gain, the best other state lies 2.3 meV per Ba higher. Most of the moment lies outside the spheres of the atoms that count as magnetic, so these energies aren't couplings between those atoms' spins."]}}